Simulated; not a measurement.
{"formula": "In3AlO6", "space_group": "R-3", "property": "orbital make-up of the electronic states", "method": {"name": "r²SCAN, with Löwdin's projections of the states", "program": "our DFT code", "known_error": "In our tests on 61 crystals, our DFT code and VASP agreed within 0.05 eV on a centre and 1 point on a share nine times in ten, but another choice of orbitals often changes a share by 10 to 60% of itself, and typically moves a centre by 0.1 eV, or by 0.3 for an early metal's d and 0.7 for a metal's p."}, "notes": ["Our DFT code projects the states on free atoms' orbitals, made orthogonal by Löwdin's method, and our own script averages over energy, so counts and shares are approximate.", "A shell's centre is the mean energy of the middle 80% of its filled states, over all its element's atoms, and its marks are the means around their 10% and 90% points. Its count includes its share of the bonds, so a formally empty shell has one too.", "What a shell has below the lowest energy that is counted, as in the 2s bands of N, O and F, is left out, so its count can be short.", "Energies are from the valence-band top, and states are counted down to −12 eV, or −17 for In 5s. A shell may have gaps between its marks, so its centre is a mean and needn't be a level. Weight in a distant band can pull a mark far out, and the centre too.", "The shares of the highest filled and the lowest empty state are means over any states that are degenerate with them. Those within 0.3 eV can differ, since a flatter band nearby can outweigh that state.", "The rest of the states lies in shells that aren't named, such as most elements' outer s, or in no orbital, as between the atoms.", "These states are calculated without spin–orbit coupling, which would split In 5p.", "The remaining notes are on the crystal's structure and ground state.", "The gap of an oxide of Zn, Cd, In or tetravalent Sn in r²SCAN is often half the real one."], "structure": {"cell": {"a": 8.849, "c": 10.463}, "sites": [["In", "18f", 0.0422, 0.2669, 0.2066], ["Al", "3a", 0, 0, 0], ["Al", "3b", 0, 0, 0.5], ["O", "18f", 0.0247, 0.1979, 0.4031], ["O", "18f", 0.0266, 0.1829, 0.8878]], "relaxed_in": "r²SCAN", "starting_structure": "a calculated one from the Alexandria database"}, "values": {"filled_shells": {"In 5s": {"electrons_per_atom": 0.5, "centre_eV": -4.69, "lower_mark_eV": -5.6, "upper_mark_eV": -2.7}, "In 5p": {"electrons_per_atom": 0.7, "centre_eV": -2.95, "lower_mark_eV": -4.6, "upper_mark_eV": -1.2}, "Al 3p": {"electrons_per_atom": 0.7, "centre_eV": -3.31, "lower_mark_eV": -5.3, "upper_mark_eV": -1.5}, "O 2p": {"electrons_per_atom": 5.0, "centre_eV": -2.12, "lower_mark_eV": -4.8, "upper_mark_eV": -0.3}}, "shares_within_0.3_eV_of_the_valence_band_top_percent": {"O 2p": 95, "In 5p": 1, "the rest": 4}, "shares_within_0.3_eV_of_the_conduction_band_bottom_percent": {"In 5s": 52, "O 2p": 10, "In 5p": 3, "Al 3p": 1, "the rest": 34}, "shares_of_the_highest_filled_state_percent": {"O 2p": 96, "the rest": 3}, "shares_of_the_lowest_empty_state_percent": {"In 5s": 58, "O 2p": 5, "the rest": 37}}, "ground_state": {"method": "r²SCAN", "program": "our DFT code", "energy_above_hull_meV_per_atom": 25, "magnetic_order": "none"}, "run_times": {"this_property": ["Our DFT code, r²SCAN single point with density of states (20 atoms, 4×4×4 k-mesh, 9×9×9 k-mesh for the density of states): 22 s on 16 vCPUs (Intel Xeon)."]}}